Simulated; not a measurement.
{"formula": "La3PdSi3", "space_group": "Imm2", "property": "orbital make-up of the electronic states", "method": {"name": "r²SCAN, with Löwdin's projections of the states", "program": "our DFT code", "known_error": "In our tests on 61 crystals, our DFT code and VASP agreed within 0.05 eV on a centre and 1 point on a share nine times in ten, but another choice of orbitals often changes a share by 10 to 60% of itself, and typically moves a centre by 0.1 eV, or by 0.3 for an early metal's d and 0.7 for a metal's p."}, "notes": ["Our DFT code projects the states on free atoms' orbitals, made orthogonal by Löwdin's method, and our own script averages over energy, so counts and shares are approximate.", "A shell's centre is the mean energy of the middle 80% of its filled states, over all its element's atoms, and its marks are the means around their 10% and 90% points. Its count includes its share of the bonds, so a formally empty shell has one too.", "Energies are from the Fermi level, and states are counted down to −12 eV, or −17 for La 5d and Si 3p. A shell may have gaps between its marks, so its centre is a mean and needn't be a level. Weight in a distant band can pull a mark far out, and the centre too.", "Densities of states are of both spins, and are converged to about 5%, except beside narrow peaks and in dips. Those at the Fermi level are averaged over about 0.1 eV, so beside a steep edge they take in its tail.", "The rest of the states lies in shells that aren't named, such as most elements' outer s, or in no orbital, as between the atoms. Most metals' empty p shells aren't projected on, so their neighbours' counts and shares take in part of that weight.", "The d shell of La is wide enough to take in part of the neighbours' states, so its weight in the filled states and at the Fermi level can be too high.", "The f shell of La is empty in the free atom, so its count is mixed in from other states, and its weight in the filled states and at the Fermi level depends much on the projection."], "caution": "The crystal's structure or ground state is in some doubt; see the notes after the results.", "values": {"filled_shells": {"La 5d": {"electrons_per_atom": 2.1, "centre_eV": -2.07, "lower_mark_eV": -6.4, "upper_mark_eV": -0.4}, "La 4f": {"electrons_per_atom": 0.2, "centre_eV": -1.6, "lower_mark_eV": -4.8, "upper_mark_eV": -0.3}, "Pd 4d": {"electrons_per_atom": 9.2, "centre_eV": -3.64, "lower_mark_eV": -4.7, "upper_mark_eV": -2.1}, "Si 3p": {"electrons_per_atom": 2.9, "centre_eV": -2.48, "lower_mark_eV": -5.5, "upper_mark_eV": -0.6}}, "states_at_the_fermi_level_per_eV_per_atom": 0.52, "mean_states_per_eV_per_atom_in_ranges_from_the_fermi_level": {"−1.5 to 0 eV": 0.68, "−0.3 to 0 eV": 0.44, "0 to 0.3 eV": 0.76, "0 to 1.5 eV": 0.66}, "shares_at_the_fermi_level_percent": {"La 5d": 61, "Si 3p": 18, "La 4f": 6, "Pd 4d": 3, "the rest": 13}, "states_at_the_fermi_level_per_eV_per_atom_of_its_element": {"La 5d": 0.73, "La 4f": 0.069, "Pd 4d": 0.11, "Si 3p": 0.22}}, "structure": {"cell": {"a": 4.15, "b": 4.41, "c": 18.755}, "sites": [["La", "2a", 0, 0, 0], ["La", "2a", 0, 0, 0.3685], ["La", "2b", 0, 0.5, 0.6837], ["Pd", "2b", 0, 0.5, 0.2483], ["Si", "2a", 0, 0, 0.5466], ["Si", "2a", 0, 0, 0.8225], ["Si", "2b", 0, 0.5, 0.1209]], "relaxed_in": "r²SCAN", "starting_structure": "a calculated one from the Alexandria database"}, "ground_state": {"method": "r²SCAN", "program": "our DFT code", "energy_above_hull_meV_per_atom": 32, "magnetic_order": "ferromagnetic", "kind_of_order_is_decided_in_this_method": false}, "notes_on_the_results": {"notes": ["Within 1.5 eV of the Fermi level the density of states, per eV and atom and averaged over about 0.1 eV, is highest (1.02) at −0.60 eV. It stays above half of that from −1.63 to −0.33 eV, which reaches beyond those 1.5 eV. Within 1.5 eV of the Fermi level it is lowest (0.37) at +1.00 eV.", "The remaining notes are on the crystal's structure and ground state.", "The magnetic order is undecided, since a rougher run with opposed spins, which are slight within the atomic spheres, ended near or below parallel spins and wasn't followed up. DFT often gives a metal weak moments that the real one lacks, so this one's may not be real."]}, "run_times": {"this_property": ["Our DFT code, r²SCAN single point with density of states, 2 runs (7 atoms, 16×16×16 k-mesh for the density of states, spin-polarised): 1.9 min (9×9×9 k-mesh) and 4.0 min (13×13×13 k-mesh) on 16 vCPUs (AMD EPYC)."]}}